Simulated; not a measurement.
{"material": "amorphous SiO₂/largely crystalline HfO₂ with an oxide layer of 50% Mg and 50% Th", "family": "dipole layers between amorphous silica and largely crystalline hafnia", "design": {"dopant": "Th", "codopant": "Mg", "share": 50}, "added_cations_1e14_per_cm2": {"Mg": 3.63, "Th": 3.63}, "method": "Learned potentials made this structure. NEP89 quenched the two films, and PET-MAD relaxed them, and then, with every mass set to 25 u, melted the middle of the stack at 5000 K, held it at 3200 K for 4.5 ps, cooled it to 1400 K in 9 ps and then to 100 K, and relaxed it. r²SCAN at 500 eV (PAW, Γ point, dipole correction) then relaxed it for up to 12 steps, towards 0.12 eV/Å. Atoms tagged 0 stayed where the potentials put them, and those tagged 2 moved as one body. The undoped stacks' and crystalline oxides' values were calculated beforehand in the DFT code, with the same PAW files. A threshold shift is the vacuum step of a blank, which is the same stack with a layer of HfO₂, less this stack's.", "check_against_measurements": "This method missed its check: for six elements, differences between mean shifts were 0.32 V off, where 0.25 was allowed and predicting no change gives 0.44. That supports a large change's direction, and not its size. The other quantities are unchecked. No measured shift was compared for Th.", "limits": "There is no silicon channel, gate metal or fixed charge, and the layer was put at the interface by hand. The potentials have no explicit long-range electrostatics. PET-MAD's energies favour large dipoles more than r²SCAN's do, so it probably exaggerates differences between layers. The slab's free faces can set its gap. The melt's height is fixed by an assumed volume for each oxide, which the added thickness mostly repeats.", "note": "This is one small glass. Its step scatters from glass to glass by 0.6 to 1.2 V, depending on the layer, so only the mean of many is a prediction. A state's shares are as the DFT code divides it among the atoms, and another division would give other shares.", "zero_of_the_shifts": "The blank only adds HfO₂ to HfO₂, which should shift nothing, yet its vacuum step lies 0.26 ± 0.05 V from that of the stack with no layer, for an unknown cause. So the zero of these shifts is unsure by about that much, and those from the blank were mostly more negative than the measured ones.", "threshold_shift_of_all_cells_V": {"mean": -0.279, "standard_error": 0.066, "cells": 128, "mean_from_the_stack_with_no_layer": -0.014}, "r2SCAN": {"vacuum_step_hafnia_less_silica_eV": -0.808, "slab_gap_eV": 4.362, "highest_filled_state_shares": {"Si": 0.01, "O": 0.93, "Hf": 0.03, "Th": 0.04, "Mg": 0.0}, "lowest_empty_state_shares": {"Si": 0.33, "O": 0.62, "Hf": 0.01, "Th": 0.01, "Mg": 0.04}, "threshold_shift_V": -0.976, "largest_force_left_eV_per_angstrom": 0.113, "dopants": {"Mg": {"effective_coordination_number": 4.37, "oxygen_bond_angstrom": 2.02, "share_of_its_oxygens_on_Si": 0.8, "share_of_its_oxygens_on_Hf": 0.4}, "Th": {"effective_coordination_number": 6.17, "oxygen_bond_angstrom": 2.341, "share_of_its_oxygens_on_Si": 0.48, "share_of_its_oxygens_on_Hf": 0.52}}, "Si_O_Si_bridges": 37, "oxygens_on_one_Si": 21, "O_O_bonds": 0}, "structure_from_the_learned_potentials": {"cell_angstrom": [10.5, 10.5, 29.0], "elements": "Si Si Si O O Si O Si O O O O O Si O Si O Si O O O Si O O Si O O O O O Si Si Si O Si Si O Si O O O O Si O Si O O O O O Si Si O O O Si Si O O O Si O O Si O O O O O O O O O O Hf O Hf Hf Hf O O Hf O O O O O O Hf Hf O Hf Hf O O Hf Hf O O Hf Hf Hf O O O Hf O Hf O Hf Hf O O O O O Hf O O Hf O O O O O O O O O O Hf O O O O O Hf O O Hf O O O Hf O Th Mg O Th Mg Th Th O O O O O O O O Mg O Mg O", "tags": "01111111100001010101110111110010001100111110011111000000000100001001011121112222112112211221212212122121211122121112112211112121121122212122222111111111111111111111", "positions_angstrom": [[6.223, 4.49, 6.587], [6.287, 4.534, 9.702], [8.398, 2.988, 11.035], [2.937, 7.234, 13.863], [8.532, 9.696, 16.225], [1.293, 5.066, 11.261], [0.949, 4.824, 9.652], [1.069, 0.396, 14.77], [10.474, 5.928, 11.757], [4.187, 0.811, 5.936], [7.568, 8.087, 6.038], [6.368, 3.982, 8.115], [7.666, 4.291, 5.839], [3.75, 6.348, 12.77], [9.73, 7.758, 7.519], [5.484, 2.155, 11.216], [4.166, 2.169, 8.13], [8.503, 0.213, 14.983], [9.373, 4.705, 7.773], [9.162, 2.852, 12.454], [1.639, 9.334, 14.758], [6.023, 7.675, 16.738], [4.89, 8.663, 6.391], [0.788, 0.632, 10.669], [9.256, 6.636, 12.618], [5.979, 6.09, 10.048], [7.87, 6.961, 11.792], [6.482, 8.835, 10.62], [3.679, 10.112, 8.23], [10.27, 10.38, 7.247], [6.908, 9.364, 9.105], [9.988, 9.17, 8.261], [6.169, 7.696, 6.847], [6.127, 0.39, 8.412], [6.373, 7.245, 11.169], [4.79, 4.301, 14.931], [9.416, 6.224, 5.49], [9.2, 7.764, 5.984], [9.595, 2.955, 9.9], [1.557, 3.645, 12.0], [2.941, 6.37, 17.963], [0.983, 6.792, 16.085], [1.322, 9.718, 10.34], [8.571, 9.499, 8.938], [10.389, 3.931, 8.786], [4.185, 4.932, 13.507], [7.113, 1.908, 11.093], [7.665, 4.35, 10.549], [2.657, 5.947, 11.587], [6.166, 6.498, 17.949], [9.216, 4.729, 6.143], [3.746, 9.859, 6.61], [6.428, 7.874, 8.47], [5.076, 3.48, 5.981], [2.205, 9.547, 6.069], [0.645, 10.102, 5.914], [0.906, 2.618, 6.244], [0.977, 9.071, 8.881], [0.717, 1.18, 5.442], [5.196, 3.577, 10.464], [3.995, 2.358, 6.51], [5.842, 6.102, 6.549], [2.51, 2.918, 6.118], [4.596, 0.791, 8.893], [4.585, 0.991, 10.471], [0.59, 2.769, 7.864], [10.373, 3.712, 5.567], [5.105, 7.097, 12.213], [10.183, 8.895, 5.218], [1.972, 8.79, 11.384], [4.845, 2.092, 12.694], [8.903, 5.707, 13.893], [9.797, 4.795, 21.959], [6.397, 0.937, 18.166], [8.018, 4.902, 18.418], [4.518, 3.499, 19.862], [1.048, 0.66, 22.252], [6.297, 8.568, 23.349], [2.793, 3.322, 23.352], [6.297, 10.042, 21.96], [6.288, 3.834, 18.122], [9.77, 2.364, 19.663], [6.296, 2.07, 21.767], [1.016, 0.956, 20.113], [4.51, 8.744, 19.608], [4.545, 2.025, 23.724], [1.047, 2.03, 23.725], [4.636, 0.933, 20.074], [6.31, 2.362, 19.669], [9.797, 3.324, 23.352], [2.798, 10.045, 21.966], [9.914, 7.631, 19.661], [6.294, 3.321, 23.351], [9.551, 3.646, 18.044], [1.047, 7.278, 23.725], [9.8, 8.573, 23.354], [4.608, 10.354, 18.269], [2.797, 2.072, 21.766], [8.037, 8.735, 19.754], [4.546, 0.658, 22.251], [4.544, 5.907, 22.245], [8.157, 10.205, 18.328], [6.3, 7.319, 21.762], [4.582, 6.198, 20.05], [8.043, 2.026, 23.723], [1.018, 10.321, 18.37], [1.062, 6.276, 20.021], [2.785, 2.43, 19.714], [8.048, 7.276, 23.718], [1.046, 5.912, 22.249], [6.284, 7.633, 19.715], [1.043, 4.472, 23.778], [8.063, 0.92, 20.102], [2.989, 3.568, 17.823], [3.811, 2.951, 15.035], [4.545, 4.467, 23.773], [2.634, 7.896, 15.965], [1.059, 3.457, 19.649], [9.803, 2.075, 21.768], [2.798, 8.571, 23.352], [4.59, 8.013, 16.156], [1.282, 0.869, 16.295], [2.835, 0.981, 18.319], [8.021, 3.468, 19.976], [8.045, 4.468, 23.774], [9.953, 8.934, 18.049], [9.799, 10.045, 21.965], [7.268, 10.407, 13.994], [9.772, 0.964, 18.19], [6.296, 4.792, 21.96], [2.76, 7.575, 19.595], [7.093, 7.483, 15.606], [4.548, 7.274, 23.718], [2.796, 7.322, 21.765], [9.807, 7.324, 21.766], [2.564, 8.995, 17.696], [8.046, 5.907, 22.247], [1.154, 8.815, 19.854], [2.794, 4.795, 21.963], [8.046, 0.657, 22.252], [4.549, 9.715, 23.776], [8.045, 9.717, 23.777], [1.049, 9.721, 23.782], [4.534, 4.925, 18.282], [0.497, 3.911, 15.694], [9.262, 7.32, 15.803], [1.371, 8.227, 13.101], [8.019, 1.677, 15.582], [8.977, 3.692, 14.947], [2.92, 1.971, 16.527], [5.762, 1.367, 14.752], [0.986, 4.876, 17.666], [9.606, 6.374, 18.114], [7.903, 6.198, 20.073], [9.938, 7.909, 13.379], [1.698, 1.375, 13.628], [6.345, 8.932, 17.808], [4.596, 5.216, 16.204], [8.303, 5.208, 16.374], [9.977, 0.368, 14.31], [0.468, 1.976, 12.05], [4.439, 0.572, 16.313], [2.981, 2.894, 13.208], [6.27, 3.643, 14.73]]}, "structure_after_r2SCAN": {"cell_angstrom": [10.5, 10.5, 29.0], "elements": "Si Si Si O O Si O Si O O O O O Si O Si O Si O O O Si O O Si O O O O O Si Si Si O Si Si O Si O O O O Si O Si O O O O O Si Si O O O Si Si O O O Si O O Si O O O O O O O O O O Hf O Hf Hf Hf O O Hf O O O O O O Hf Hf O Hf Hf O O Hf Hf O O Hf Hf Hf O O O Hf O Hf O Hf Hf O O O O O Hf O O Hf O O O O O O O O O O Hf O O O O O Hf O O Hf O O O Hf O Th Mg O Th Mg Th Th O O O O O O O O Mg O Mg O", "tags": "01111111100001010101110111110010001100111110011111000000000100001001011121112222112112211221212212122121211122121112112211112121121122212122222111111111111111111111", "positions_angstrom": [[6.223, 4.49, 6.587], [6.248, 4.579, 9.675], [8.36, 3.063, 10.991], [2.862, 7.31, 13.666], [8.473, 9.947, 15.796], [1.308, 5.208, 11.09], [0.988, 4.868, 9.511], [1.027, 0.542, 14.465], [10.494, 6.121, 11.484], [4.187, 0.811, 5.936], [7.568, 8.087, 6.038], [6.368, 3.982, 8.115], [7.666, 4.291, 5.839], [3.714, 6.488, 12.559], [9.73, 7.758, 7.519], [5.487, 2.195, 11.158], [4.166, 2.169, 8.13], [8.479, 0.466, 14.55], [9.373, 4.705, 7.773], [9.127, 2.975, 12.405], [1.558, 9.489, 14.494], [5.955, 7.998, 16.334], [4.89, 8.663, 6.391], [0.839, 0.75, 10.534], [9.258, 6.801, 12.329], [5.881, 6.12, 9.998], [7.856, 7.061, 11.532], [6.404, 8.944, 10.558], [3.679, 10.112, 8.23], [10.27, 10.38, 7.247], [6.904, 9.406, 9.068], [9.988, 9.17, 8.261], [6.169, 7.696, 6.847], [6.127, 0.39, 8.412], [6.318, 7.34, 11.041], [4.793, 4.529, 14.663], [9.416, 6.224, 5.49], [9.2, 7.764, 5.984], [9.601, 3.0, 9.907], [1.513, 3.817, 11.887], [2.845, 6.726, 17.534], [0.852, 7.011, 15.737], [1.403, 9.837, 10.254], [8.571, 9.499, 8.938], [10.389, 3.931, 8.786], [4.18, 5.044, 13.203], [7.111, 1.967, 10.997], [7.639, 4.424, 10.507], [2.666, 6.097, 11.343], [6.101, 6.84, 17.559], [9.216, 4.729, 6.143], [3.746, 9.859, 6.61], [6.428, 7.874, 8.47], [5.076, 3.48, 5.981], [2.205, 9.547, 6.069], [0.645, 10.102, 5.914], [0.906, 2.618, 6.244], [0.977, 9.071, 8.881], [0.717, 1.18, 5.442], [5.165, 3.604, 10.407], [3.995, 2.358, 6.51], [5.842, 6.102, 6.549], [2.51, 2.918, 6.118], [4.596, 0.791, 8.893], [4.59, 1.004, 10.462], [0.59, 2.769, 7.864], [10.373, 3.712, 5.567], [5.072, 7.269, 12.098], [10.183, 8.895, 5.218], [2.152, 8.974, 11.289], [4.846, 2.206, 12.622], [8.951, 5.882, 13.608], [9.678, 5.189, 21.548], [6.251, 1.302, 17.643], [7.906, 5.269, 18.036], [4.424, 3.859, 19.485], [0.929, 1.054, 21.841], [6.178, 8.962, 22.938], [2.674, 3.716, 22.94], [6.178, 10.436, 21.549], [6.183, 4.176, 17.72], [9.642, 2.717, 19.251], [6.177, 2.464, 21.356], [0.887, 1.328, 19.723], [4.418, 9.094, 19.219], [4.426, 2.419, 23.313], [0.927, 2.424, 23.314], [4.544, 1.298, 19.657], [6.201, 2.706, 19.24], [9.677, 3.718, 22.941], [2.679, 10.439, 21.555], [9.798, 7.997, 19.269], [6.174, 3.714, 22.94], [9.409, 3.966, 17.607], [0.928, 7.672, 23.314], [9.68, 8.966, 22.942], [4.458, 10.675, 17.876], [2.678, 2.466, 21.355], [7.928, 9.119, 19.349], [4.427, 1.052, 21.84], [4.425, 6.3, 21.834], [8.05, 10.551, 17.892], [6.18, 7.712, 21.351], [4.465, 6.563, 19.638], [7.923, 2.419, 23.312], [0.9, 10.652, 18.007], [0.974, 6.64, 19.609], [2.676, 2.796, 19.316], [7.928, 7.669, 23.307], [0.927, 6.305, 21.838], [6.191, 8.003, 19.312], [0.923, 4.866, 23.367], [7.898, 1.292, 19.658], [2.889, 3.924, 17.472], [3.817, 3.201, 14.842], [4.426, 4.86, 23.362], [2.569, 8.059, 15.718], [0.927, 3.809, 19.253], [9.683, 2.468, 21.357], [2.678, 8.964, 22.94], [4.504, 8.34, 15.819], [1.116, 1.043, 15.987], [2.704, 1.326, 17.959], [7.906, 3.84, 19.581], [7.926, 4.862, 23.363], [9.847, 9.276, 17.665], [9.68, 10.439, 21.554], [7.214, 10.741, 13.595], [9.656, 1.298, 17.807], [6.176, 5.186, 21.548], [2.645, 7.946, 19.196], [6.989, 7.805, 15.172], [4.429, 7.667, 23.307], [2.676, 7.716, 21.354], [9.688, 7.718, 21.354], [2.46, 9.292, 17.388], [7.926, 6.301, 21.836], [1.033, 9.176, 19.508], [2.674, 5.188, 21.552], [7.927, 1.05, 21.841], [4.43, 10.109, 23.365], [7.926, 10.111, 23.366], [0.93, 10.114, 23.37], [4.443, 5.267, 17.912], [0.562, 4.081, 15.428], [9.169, 7.63, 15.436], [1.347, 8.335, 12.888], [8.066, 1.881, 15.288], [8.982, 3.918, 14.763], [2.688, 2.283, 16.156], [5.74, 1.584, 14.677], [0.889, 5.208, 17.332], [9.504, 6.707, 17.763], [7.784, 6.574, 19.686], [9.894, 8.124, 13.031], [1.748, 1.547, 13.421], [6.27, 9.276, 17.385], [4.548, 5.558, 15.838], [8.227, 5.574, 16.012], [9.968, 0.552, 13.879], [0.448, 2.109, 11.91], [4.176, 0.762, 15.95], [2.993, 3.082, 13.012], [6.273, 3.867, 14.521]]}, "run_times": ["melt and quench of 2 cells with the learned potential PET-MAD, 64 runs (164 atoms): 2,047 to 6,307 s each on 4 vCPUs (AMD EPYC, Intel Xeon).", "r²SCAN relaxation, 128 runs (164 atoms): 174 to 1,179 s each on 16 vCPUs (AMD EPYC, Intel Xeon).", "HSE06 single point, 4 runs (164 atoms): 700 to 747 s each on 16 vCPUs (AMD EPYC)."]}